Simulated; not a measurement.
{"formula": "CsOH·3H2O", "space_group": "P2_1/c", "property": "point defect", "of": {"defect": "Cs vacancy"}, "method": {"name": "HSE06 supercell at one k-point, with the atoms held where r²SCAN+rVV10 left them after a search in PBEsol, and corrected for its size", "program": "VASP 6.6.1, with our DFT code for the band gap and the permittivities, and pydefect 0.10.1 for the correction", "known_error": "This sort of defect wasn't checked systematically, but donors' levels deeper than 0.1 eV were 0.3 eV from measured ones on average, and anion vacancies' 0.5 eV; it binds localised holes less deeply than our study in r²SCAN, by up to 2 eV in the widest gaps."}, "notes": ["Charges from +1 to −1 were calculated, in a supercell of 96 atoms whose images lie 10.4 Å apart. There, at one mean-value k-point, away from Γ, VASP relaxed five defect structures with PBEsol, and then, with r²SCAN+rVV10, the best at each charge that the defect held. A relaxation stops, often at its first step in the second functional, once it is predicted to gain under 4 meV more in the first or 8 meV in the second, and that gain is counted. One that runs out of steps may have up to 50 meV left. The size correction (after Kumagai and Oba) uses a static permittivity of 6.7 to 7.7 by axis.", "The remaining notes are on the crystal's structure and ground state.", "The gap in r²SCAN+rVV10 is typically 20 to 30% too narrow, by our tests."], "caution": "Some of these results are doubtful; see the notes after them.", "structure": {"cell": {"a": 8.597, "b": 5.923, "c": 12.125, "beta": 127.78}, "sites": [["Cs", "4e", 0.1822, 0.1578, 0.2428], ["O", "4e", 0.002, 0.7067, 0.0973], ["O", "4e", 0.2696, 0.6281, 0.4361], ["O", "4e", 0.3042, 0.5345, 0.111], ["O", "4e", 0.4957, 0.1831, 0.1369], ["H", "4e", 0.1129, 0.1207, 0.4807], ["H", "4e", 0.1152, 0.6448, 0.1048], ["H", "4e", 0.3013, 0.6491, 0.0518], ["H", "4e", 0.3419, 0.5129, 0.5102], ["H", "4e", 0.3532, 0.6577, 0.4073], ["H", "4e", 0.4294, 0.6295, 0.263], ["H", "4e", 0.4235, 0.1724, 0.6268]], "relaxed_in": "r²SCAN+rVV10", "starting_structure": "a measured one from the Crystallography Open Database"}, "values": {"host_band_gap_eV": 6.51, "stable_charges": [0, -1], "further_charges_may_be_stable": true, "transition_levels": [{"charges": "0/-1", "above_valence_band_eV": 1.12, "below_conduction_band_eV": 5.39}]}, "ground_state": {"method": "r²SCAN+rVV10", "program": "our DFT code", "energy_above_hull_meV_per_atom": 0, "magnetic_order": "none"}, "notes_on_the_results": {"notes": ["VASP then ran HSE06 on two of the defect's structures and on the perfect cell, with the atoms held. Those are the states that were stable in r²SCAN or might become so, and the hybrid hasn't tested any other charge. The valence-band top is the perfect cell's highest level, moved by r²SCAN's step from its k-point to the true top, and the gap of 6.5 eV is HSE06's by our DFT code.", "As the Fermi level rises through the gap, the defect's charge goes from 0 to −1. (0/−1) lies 1.12 eV above the valence-band top and 5.39 eV below the conduction-band bottom. No positive state was found to be stable in the gap (but no starting structure put a second hole into the first one's distortion).", "Counting from the valence-band top, the study from r²SCAN+rVV10's energies, in the same gap, has (0/−1) at 2.39 eV. That study's energy at a charge of 0 isn't plain r²SCAN's, whose self-interaction tends to spread a carrier. The trapped hole's energy is taken from its orbital, as calculated in the same structure without that carrier.", "At a charge of −1, its 11 nearest O (at first 3.05 to 3.71 Å away) move by up to 0.3 Å outwards, and its 18 nearest H (at first 3.14 to 3.71 Å away) move by under 0.05 Å on average. At a charge of 0, with one unpaired electron and 93% of the atoms' spin on one O, its 11 nearest O (at first 3.05 to 3.71 Å away) move by up to 0.2 Å outwards, and its 18 nearest H (at first 3.14 to 3.71 Å away) move by up to 0.1 Å outwards and 0.3 Å inwards.", "At a charge of 0, HSE06 leaves a force of 1.0 eV/Å, net of any in the perfect cell, on an atom, so that state might gain up to some tenths of an eV by relaxing. With self-interaction taken out, the study in r²SCAN traps a hole 2.39 eV from the valence-band top, at a charge of 0. Methods can differ by half an eV or more on such a carrier, even on one structure.", "HSE06 often makes so wide a gap too narrow, by a few tenths of an eV or, in the widest, by over 2 eV, so levels may lie further from one edge or both than is given, and one just inside the true gap may be missed.", "The remaining notes are on the crystal's structure and ground state.", "Its volume ends 6% smaller than in the measured structure from which it began. The calculation leaves out thermal and zero-point expansion."]}, "run_times": {"this_property": ["Our DFT code, r²SCAN single point, 2 runs (48 atoms): 7 s (24 k-points) and 13 s (80 k-points) on 16 vCPUs (AMD EPYC).", "Our DFT code, r²SCAN single point with band energies, 2 runs (48 atoms, 24 k-points): 8 s (bands at 21 k-points) and 16 s (bands at 72 k-points) on 16 vCPUs (AMD EPYC).", "Our DFT code, HSE06 single point with band energies (48 atoms, 12 k-points, bands at 2 k-points): 1.9 min on 16 vCPUs (AMD EPYC).", "Our DFT code, r²SCAN single point with band energies (48 atoms, 48 k-points, bands at 4 k-points): 9 s on 16 vCPUs (AMD EPYC).", "Our DFT code, r²SCAN DFPT Γ-point phonons, permittivity and Born charges with their ground state (48 atoms, 24 k-points, further k-points of its own for the field's response): 74 s on 16 vCPUs (AMD EPYC).", "pydefect, finite-size charge corrections, 14 runs: 2 to 3 s each on 4 vCPUs, summing to 36 s.", "Its runs, timed or not, include those on the perfect crystal, and the semilocal search for the defect's structures."]}}